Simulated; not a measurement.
{"formula": "Li2Ag(CO3)2", "space_group": "P-1", "property": "orbital make-up of the electronic states", "method": {"name": "r²SCAN, with Löwdin's projections of the states", "program": "our DFT code", "known_error": "In our tests on 61 crystals, our DFT code and VASP agreed within 0.05 eV on a centre and 1 point on a share nine times in ten, but another choice of orbitals often changes a share by 10 to 60% of itself, and typically moves a centre by 0.1 eV, or by 0.3 for an early metal's d and 0.7 for a metal's p."}, "notes": ["Our DFT code projects the states on free atoms' orbitals, made orthogonal by Löwdin's method, and our own script averages over energy, so counts and shares are approximate.", "A shell's centre is the mean energy of the middle 80% of its filled states, over all its element's atoms, and its marks are the means around their 10% and 90% points. Its count includes its share of the bonds, so a formally empty shell has one too.", "What a shell has below the lowest energy that is counted, as in the 2s bands of N, O and F, is left out, so its count can be short.", "Energies are from the valence-band top, and states are counted down to −12 eV. A shell may have gaps between its marks, so its centre is a mean and needn't be a level. Weight in a distant band can pull a mark far out, and the centre too.", "The shares of the highest filled and the lowest empty state are means over any states that are degenerate with them. Those within 0.3 eV can differ, since a flatter band nearby can outweigh that state.", "The rest of the states lies in shells that aren't named, such as most elements' outer s, or in no orbital, as between the atoms. Most metals' empty p shells aren't projected on, so their neighbours' counts and shares take in part of that weight.", "The remaining notes are on the crystal's structure and ground state.", "r²SCAN can choose the wrong magnetic order, or give one to a crystal that really has none."], "caution": "The crystal's structure or ground state is in some doubt; see the notes after the results.", "values": {"filled_shells": {"Ag 4d": {"electrons_per_atom": 9.4, "centre_eV": -2.93, "lower_mark_eV": -4.9, "upper_mark_eV": -1.2}, "C 2p": {"electrons_per_atom": 1.4, "centre_eV": -6.62, "lower_mark_eV": -7.3, "upper_mark_eV": -5.1}, "O 2p": {"electrons_per_atom": 4.8, "centre_eV": -3.81, "lower_mark_eV": -7.8, "upper_mark_eV": -1.0}}, "shares_within_0.3_eV_of_the_valence_band_top_percent": {"O 2p": 67, "Ag 4d": 29, "C 2p": 1, "the rest": 3}, "shares_within_0.3_eV_of_the_conduction_band_bottom_percent": {"O 2p": 49, "Ag 4d": 45, "C 2p": 1, "the rest": 4}, "shares_of_the_highest_filled_state_percent": {"O 2p": 71, "Ag 4d": 26, "C 2p": 1, "the rest": 2}, "shares_of_the_lowest_empty_state_percent": {"Ag 4d": 50, "O 2p": 44, "C 2p": 1, "the rest": 5}}, "structure": {"cell": {"a": 4.785, "b": 4.951, "c": 5.837, "alpha": 77.01, "beta": 83.84, "gamma": 61.64}, "sites": [["Li", "2i", 0.2914, 0.463, 0.6486], ["Ag", "1a", 0, 0, 0], ["C", "2i", 0.3624, 0.2162, 0.2527], ["O", "2i", 0.0877, 0.2334, 0.233], ["O", "2i", 0.373, 0.4459, 0.3078], ["O", "2i", 0.3856, 0.0335, 0.7788]], "relaxed_in": "r²SCAN", "starting_structure": "a calculated one from the Alexandria database"}, "ground_state": {"method": "r²SCAN", "program": "our DFT code", "energy_above_hull_meV_per_atom": 9, "magnetic_order": "antiferromagnetic", "kind_of_order_is_decided_in_this_method": false}, "notes_on_the_results": {"notes": ["The remaining notes are on the crystal's structure and ground state.", "The magnetic order is undecided, since the lowest states are too close to rank with confidence.", "The gap depends on the order: in r²SCAN and on the same k-points, another state, with a net moment of 1.0 μB per formula unit, has a gap that is 0.09 eV narrower.", "Without a U, the gap in r²SCAN of a compound with moments on an open d shell can be several times too narrow."]}, "run_times": {"this_property": ["Our DFT code, r²SCAN single point with density of states (22 atoms, 120 k-points, 840-point k-mesh for the density of states, spin-polarised): 95 s on 16 vCPUs (Intel Xeon)."]}}